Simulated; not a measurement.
{"formula": "Cs2AgSbCl6", "space_group": "Fm-3m", "property": "Mössbauer parameters", "of": {"nucleus": "121Sb"}, "method": {"name": "r²SCAN+rVV10", "program": "dft", "known_error": "In our tests its isomer shifts missed 16 measured ones by 0.5 mm/s on average, and its quadrupole couplings missed 83 measured ones of various elements, three of them Sb's, by 10% in the median."}, "notes": ["The parameters are for atoms at rest. Velocities are for the γ ray of 37.13 keV.", "The isomer shift is against InSb, from the density at the nucleus by a straight line that is fitted to the measured shifts of 16 sites. In our tests that line put InSb itself at +0.47 mm/s, and not at zero. How well it ranks similar crystals hasn't been tested.", "The values leave out spin–orbit coupling.", "The remaining notes are on the crystal's structure and ground state.", "r²SCAN+rVV10 puts Cu's and Ag's filled d levels too high, so such a compound's gap is typically 1 to 2 eV too narrow, and can close."], "values": {"sites": {"Sb": {"isomer_shift_mm_per_s": -10.32, "quadrupole_coupling_mm_per_s": 0}}}, "structure": {"cell": {"a": 10.616}, "sites": [["Cs", "8c", 0.25, 0.25, 0.25], ["Ag", "4a", 0, 0, 0], ["Sb", "4b", 0.5, 0.5, 0.5], ["Cl", "24e", 0.2512, 0, 0]], "relaxed_in": "r²SCAN+rVV10", "starting_structure": "a measured one from the Crystallography Open Database"}, "ground_state": {"method": "r²SCAN+rVV10", "program": "dft", "energy_above_hull_meV_per_atom": 0, "magnetic_order": "none"}, "notes_on_the_results": {"notes": ["By Löwdin's projections, Sb's valence shell holds 1.94 s and 1.95 p electrons. These counts move charge from anions to cations, so they compare only between sites with like neighbours, and to about 0.03 electron. In a few test crystals an s electron was worth about −19 mm/s of shift, and a p electron +1."]}, "run_times": {"this_property": ["r²SCAN+rVV10 single point with electric field gradients (10 atoms, 5×5×5 k-mesh): 12 s on 4 vCPUs (AMD EPYC).", "r²SCAN+rVV10 single point (10 atoms, 5×5×5 k-mesh): 12 s on 4 vCPUs (AMD EPYC).", "Together these used 96 vCPU-seconds."]}}